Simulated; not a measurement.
{"formula": "CsCuScF6", "space_group": "Imma", "property": "Bader charges", "method": {"name": "r²SCAN+U (U = 3 eV on Cu), with Bader's analysis of the density", "program": "our DFT code", "known_error": "In our tests on over 100 crystals, our DFT code's and VASP's mean charges of an element differed by 0.01 e in the median, and by about 0.3 e at most, in perchlorates, where our DFT code's match a calculation with all the electrons."}, "notes": ["Sites are numbered by element in the order of the structure's list, and are given only where an element's atoms differ by 0.05 e or more.", "A Bader charge is not an oxidation state: in a salt it's usually smaller, and in an alloy it also counts how the atoms share the space.", "Our own script averages the atoms' charges, and gives any maximum of the density on a bond between two like atoms of a non-metal or metalloid to those atoms.", "The remaining notes are on the crystal's structure and ground state.", "In our tests on five chlorides and bromides, the gap in r²SCAN with a U was up to 1.5 eV too narrow. We have tested no fluoride, whose gap may be several eV too narrow.", "r²SCAN+U can choose the wrong magnetic order, or give one to a crystal that really has none."], "structure": {"cell": {"a": 7.162, "b": 7.696, "c": 10.827}, "sites": [["Cs", "4e", 0, 0.25, 0.6004], ["Cu", "4c", 0.25, 0.25, 0.25], ["Sc", "4a", 0, 0, 0], ["F", "4e", 0, 0.25, 0.3063], ["F", "4e", 0, 0.25, 0.935], ["F", "16j", 0.2022, 0.0556, 0.1204]], "relaxed_in": "r²SCAN+U (U = 3 eV on Cu)", "starting_structure": "a calculated one from the Materials Project"}, "values": {"mean_charges_e": {"Cs": 0.95, "Cu": 1.48, "Sc": 2.24, "F": -0.78}, "charges_of_unlike_sites_e": {"F1": -0.74, "F2": -0.79, "F3": -0.79}, "mean_basin_volumes_Å3": {"Cs": 38.9, "Cu": 8.7, "Sc": 8.1, "F": 15.5}}, "ground_state": {"method": "r²SCAN+U", "program": "our DFT code", "energy_above_hull_meV_per_atom": 0, "magnetic_order": "antiferromagnetic"}, "run_times": {"this_property": ["Our DFT code, r²SCAN+U single point with Bader charges (18 atoms, 144 k-points, spin-polarised): 39 s on 16 vCPUs (Intel Xeon)."]}}